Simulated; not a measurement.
{"formula": "PbSn3Te4", "space_group": "Cmmm", "property": "a calculation that gave no result", "of": {"calculation": "the electrons' response", "settings": {"functional": "hse06"}}, "method": {"name": "the electrons' response in HSE06, for the crystal as relaxed in r²SCAN+rVV10", "program": "dft"}, "notes": ["The remaining notes are on the crystal's structure and ground state.", "Without spin–orbit coupling, the gap in r²SCAN+rVV10 of a compound of Pb, Bi or Po can be far wider than the real one, as it is in PbTe and Bi₂Te₃.", "With spin–orbit coupling a gap in r²SCAN+rVV10 is usually too narrow, so it needn't be nearer the real one than the gap without."], "structure": {"cell": {"a": 9.016, "b": 12.749, "c": 4.507}, "sites": [["Pb", "2a", 0, 0, 0], ["Sn", "2b", 0.5, 0, 0], ["Sn", "4f", 0.25, 0.25, 0.5], ["Te", "4h", 0.2554, 0, 0.5], ["Te", "4i", 0, 0.2526, 0]], "relaxed_in": "r²SCAN+rVV10", "starting_structure": "a calculated one from the Alexandria database"}, "ground_state": {"method": "r²SCAN+rVV10", "program": "dft", "energy_above_hull_meV_per_atom": 5, "magnetic_order": "none"}, "notes_on_the_results": {"notes": ["The electrons, or their response, did not reach self-consistency."]}, "run_times": {"this_calculation": ["HSE06 single point (8 atoms, 32 k-points): 14 s on 16 vCPUs (AMD EPYC).", "HSE06 DFPT permittivity and Born charges with their ground state, with its SCF unconverged, 2 runs (8 atoms, 32 k-points): 14 to 25 s each on 32 vCPUs (AMD EPYC).", "Together these used 25 vCPU-minutes."]}}